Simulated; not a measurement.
{"material": "amorphous Zr₀.₆Ti₀.₄O₂ on 4H-SiC", "family": "amorphous insulators on GaN and silicon carbide", "design": {"channel": "4H-SiC", "host": "Zr", "guest": "Ti", "share": 0.4, "nitrogen": 0}, "what": "one periodic stack of amorphous Zr₀.₆Ti₀.₄O₂ and 4H-SiC(0001), with two interfaces", "formula": "Ti12Zr18C120H24O72Si120", "method": "Quenched from the melt with the learned potential PET-MAD, and partly relaxed in r²SCAN with the channel's inner planes held. The barriers use this stack's line-up, HSE06 edges for the channel, and dielectric-dependent PBE0 edges for the vibrating glass. The channel is two mirrored halves, whose backs are capped with hydrogen and face each other across a gap.", "check_against_measurements": {"summary": "Barriers for holes were compared with 18 photoemission values from three groups, mostly of simple oxides on GaN. A change of insulator within one group's values was 0.63 eV off, against 1.03 eV for predicting no change, but among the metal oxides alone it was hardly better than predicting no change. Barriers for electrons failed the same check (1.6 eV off, no better than no change), and oxynitrides, the interface's own dipole and the other properties are unchecked.", "properties": {"barrier for holes": {"bar": "missed, with an error in a change of 0.63 eV, where 0.5 was allowed and predicting no change gives 1.03", "least_change_taken_as_resolved": "0.65 eV"}}, "failed": {"barrier for electrons": "an error in a change of 1.63 eV, against a bar of 0.50 and 1.60 for predicting no change"}}, "known_limit": "Against 12 measured cases on GaN and SiC, ten of this method's conduction edges were within about 0.8 eV, as often high as low. MgO's was about 3 eV too low, and that of an oxide of Al and Ti 1.5 eV too high. So a change in the barrier for electrons between insulators was no better than predicting none.", "caveats": ["By our own rule, a cell is partly crystallised if its cations' strongest Bragg peak is over half a perfect crystal's. Glassy ones have 0.15 to 0.4 of it, and some lie between.", "The hybrid's gaps of these glasses can miss those of real films by about 2 eV either way. Silica's is 9.9 eV against a measured 8.9 (Afanas'ev and Stesmans, 2000), and MgO's barriers on GaN are 2.3 eV for holes and 0.1 for electrons, against a measured 1.2 and 2.8 (Supardan and colleagues, 2019)."], "quench_ps": 13.8, "partly_crystallised": false, "strongest_bragg_peak_of_the_cations": 0.268, "barriers_ev": {"electrons": -0.484, "holes": 2.34}, "r2scan_gap_at_one_k_point_ev": 1.351, "largest_force_left_ev_angstrom": 0.133, "structure_from_learned_potential": {"lattice_angstrom": [[9.228, 5.328, 0.0], [-9.228, 5.328, 0.0], [0.0, 0.0, 43.276]], "sites_fractional": [["Si", 0.0028, 0.504, 0.6337], ["Si", 0.171, 0.8368, 0.6332], ["Si", 0.0056, 0.0043, 0.6337], ["Si", 0.169, 0.3384, 0.6336], ["Si", 0.3394, 0.6732, 0.6338], ["Si", 0.3357, 0.1707, 0.6348], ["Si", 0.4983, 0.5027, 0.6349], ["Si", 0.6693, 0.8387, 0.6332], ["Si", 0.5073, 0.0049, 0.6331], ["Si", 0.6686, 0.335, 0.6336], ["Si", 0.8378, 0.6713, 0.635], ["Si", 0.8398, 0.1732, 0.633], ["C", 0.1708, 0.6699, 0.6192], ["C", 0.3383, 0.0046, 0.6197], ["C", 0.1705, 0.1719, 0.6191], ["C", 0.3348, 0.5044, 0.6189], ["C", 0.5031, 0.8375, 0.6183], ["C", 0.5017, 0.3372, 0.6198], ["C", 0.6686, 0.6692, 0.6206], ["C", 0.8374, 0.0035, 0.6193], ["C", 0.6711, 0.1704, 0.6184], ["C", 0.8351, 0.5034, 0.6196], ["C", 0.0032, 0.8364, 0.6189], ["C", 0.0047, 0.339, 0.6183], ["Si", 0.1674, 0.6669, 0.5754], ["Si", 0.3341, 0.001, 0.5756], ["Si", 0.1674, 0.1677, 0.5755], ["Si", 0.3333, 0.5006, 0.5754], ["Si", 0.5002, 0.8338, 0.575], ["Si", 0.5, 0.3341, 0.5758], ["Si", 0.6669, 0.6667, 0.576], ["Si", 0.834, 0.0005, 0.5755], ["Si", 0.6673, 0.1672, 0.5751], ["Si", 0.8335, 0.5006, 0.5757], ["Si", 0.0003, 0.8336, 0.5754], ["Si", 0.001, 0.3344, 0.5751], ["C", 0.1667, 0.5, 0.5606], ["C", 0.3333, 0.8333, 0.5606], ["C", 0.1667, 1.0, 0.5606], ["C", 0.3333, 0.3333, 0.5606], ["C", 0.5, 0.6667, 0.5606], ["C", 0.5, 0.1667, 0.5606], ["C", 0.6667, 0.5, 0.5606], ["C", 0.8333, 0.8333, 0.5606], ["C", 0.6667, 1.0, 0.5606], ["C", 0.8333, 0.3333, 0.5606], ["C", 0.0, 0.6667, 0.5606], ["C", 0.0, 0.1667, 0.5606], ["Si", 0.1667, 0.5, 0.5169], ["Si", 0.3333, 0.8333, 0.5169], ["Si", 0.1667, 1.0, 0.5169], ["Si", 0.3333, 0.3333, 0.5169], ["Si", 0.5, 0.6667, 0.5169], ["Si", 0.5, 0.1667, 0.5169], ["Si", 0.6667, 0.5, 0.5169], ["Si", 0.8333, 0.8333, 0.5169], ["Si", 0.6667, 1.0, 0.5169], ["Si", 0.8333, 0.3333, 0.5169], ["Si", 0.0, 0.6667, 0.5169], ["Si", 0.0, 0.1667, 0.5169], ["C", 0.1667, 0.6667, 0.5023], ["C", 0.3333, 0.0, 0.5023], ["C", 0.1667, 0.1667, 0.5023], ["C", 0.3333, 0.5, 0.5023], ["C", 0.5, 0.8333, 0.5023], ["C", 0.5, 0.3333, 0.5023], ["C", 0.6667, 0.6667, 0.5023], ["C", 0.8333, 0.0, 0.5023], ["C", 0.6667, 0.1667, 0.5023], ["C", 0.8333, 0.5, 0.5023], ["C", 0.0, 0.8333, 0.5023], ["C", 0.0, 0.3333, 0.5023], ["Si", 0.1667, 0.6667, 0.4587], ["Si", 0.3333, 0.0, 0.4587], ["Si", 0.1667, 0.1667, 0.4587], ["Si", 0.3333, 0.5, 0.4587], ["Si", 0.5, 0.8333, 0.4587], ["Si", 0.5, 0.3333, 0.4587], ["Si", 0.6667, 0.6667, 0.4587], ["Si", 0.8333, 0.0, 0.4587], ["Si", 0.6667, 0.1667, 0.4587], ["Si", 0.8333, 0.5, 0.4587], ["Si", 0.0, 0.8333, 0.4587], ["Si", 0.0, 0.3333, 0.4587], ["C", 1.0, 0.5, 0.4443], ["C", 0.1667, 0.8333, 0.4443], ["C", 0.0, 0.0, 0.4443], ["C", 0.1667, 0.3333, 0.4443], ["C", 0.3333, 0.6667, 0.4443], ["C", 0.3333, 0.1667, 0.4443], ["C", 0.5, 0.5, 0.4443], ["C", 0.6667, 0.8333, 0.4443], ["C", 0.5, 1.0, 0.4443], ["C", 0.6667, 0.3333, 0.4443], ["C", 0.8333, 0.6667, 0.4443], ["C", 0.8333, 0.1667, 0.4443], ["Si", 1.0, 0.5, 0.4005], ["Si", 0.1667, 0.8333, 0.4005], ["Si", 0.0, 0.0, 0.4005], ["Si", 0.1667, 0.3333, 0.4005], ["Si", 0.3333, 0.6667, 0.4005], ["Si", 0.3333, 0.1667, 0.4005], ["Si", 0.5, 0.5, 0.4005], ["Si", 0.6667, 0.8333, 0.4005], ["Si", 0.5, 1.0, 0.4005], ["Si", 0.6667, 0.3333, 0.4005], ["Si", 0.8333, 0.6667, 0.4005], ["Si", 0.8333, 0.1667, 0.4005], ["C", 0.1667, 0.6667, 0.3859], ["C", 0.3333, 0.0, 0.3859], ["C", 0.1667, 0.1667, 0.3859], ["C", 0.3333, 0.5, 0.3859], ["C", 0.5, 0.8333, 0.3859], ["C", 0.5, 0.3333, 0.3859], ["C", 0.6667, 0.6667, 0.3859], ["C", 0.8333, 0.0, 0.3859], ["C", 0.6667, 0.1667, 0.3859], ["C", 0.8333, 0.5, 0.3859], ["C", 0.0, 0.8333, 0.3859], ["C", 0.0, 0.3333, 0.3859], ["H", 0.1667, 0.6667, 0.3612], ["H", 0.3333, 0.0, 0.3612], ["H", 0.1667, 0.1667, 0.3612], ["H", 0.3333, 0.5, 0.3612], ["H", 0.5, 0.8333, 0.3612], ["H", 0.5, 0.3333, 0.3612], ["H", 0.6667, 0.6667, 0.3612], ["H", 0.8333, 0.0, 0.3612], ["H", 0.6667, 0.1667, 0.3612], ["H", 0.8333, 0.5, 0.3612], ["H", 0.0, 0.8333, 0.3612], ["H", 0.0, 0.3333, 0.3612], ["Si", 0.9997, 0.5026, 0.0008], ["Si", 0.1667, 0.8364, 0.9987], ["Si", 0.9997, 0.0046, 0.9999], ["Si", 0.1671, 0.3352, 0.0015], ["Si", 0.3322, 0.6667, 0.0007], ["Si", 0.334, 0.1664, 0.9992], ["Si", 0.5029, 0.5009, 0.9996], ["Si", 0.664, 0.8326, 0.9997], ["Si", 0.4969, 0.9979, 0.0002], ["Si", 0.6691, 0.3334, 0.9995], ["Si", 0.8362, 0.6701, 0.9988], ["Si", 0.8323, 0.1679, 0.9989], ["C", 0.1667, 0.6694, 0.0143], ["C", 0.332, 0.0001, 0.0147], ["C", 0.1682, 0.1688, 0.0144], ["C", 0.3347, 0.5007, 0.0146], ["C", 0.4983, 0.8326, 0.0148], ["C", 0.5011, 0.3334, 0.0135], ["C", 0.6687, 0.6679, 0.0141], ["C", 0.8313, 0.0011, 0.0138], ["C", 0.6662, 0.1652, 0.014], ["C", 0.8336, 0.5024, 0.0144], ["C", 0.0012, 0.8374, 0.0137], ["C", 0.9987, 0.334, 0.0146], ["Si", 0.1668, 0.6677, 0.0581], ["Si", 0.3328, 0.9998, 0.058], ["Si", 0.1671, 0.1668, 0.0581], ["Si", 0.3338, 0.5002, 0.0583], ["Si", 0.4996, 0.8332, 0.0582], ["Si", 0.5002, 0.3332, 0.0576], ["Si", 0.6673, 0.6669, 0.0578], ["Si", 0.8327, 0.0002, 0.0578], ["Si", 0.6667, 0.1662, 0.0578], ["Si", 0.8332, 0.5006, 0.058], ["Si", 0.0003, 0.8341, 0.0577], ["Si", 0.9993, 0.3332, 0.0583], ["C", 0.1667, 0.5, 0.0726], ["C", 0.3333, 0.8333, 0.0726], ["C", 0.1667, 1.0, 0.0726], ["C", 0.3333, 0.3333, 0.0726], ["C", 0.5, 0.6667, 0.0726], ["C", 0.5, 0.1667, 0.0726], ["C", 0.6667, 0.5, 0.0726], ["C", 0.8333, 0.8333, 0.0726], ["C", 0.6667, 1.0, 0.0726], ["C", 0.8333, 0.3333, 0.0726], ["C", 0.0, 0.6667, 0.0726], ["C", 0.0, 0.1667, 0.0726], ["Si", 0.1667, 0.5, 0.1164], ["Si", 0.3333, 0.8333, 0.1164], ["Si", 0.1667, 1.0, 0.1164], ["Si", 0.3333, 0.3333, 0.1164], ["Si", 0.5, 0.6667, 0.1164], ["Si", 0.5, 0.1667, 0.1164], ["Si", 0.6667, 0.5, 0.1164], ["Si", 0.8333, 0.8333, 0.1164], ["Si", 0.6667, 1.0, 0.1164], ["Si", 0.8333, 0.3333, 0.1164], ["Si", 0.0, 0.6667, 0.1164], ["Si", 0.0, 0.1667, 0.1164], ["C", 0.1667, 0.6667, 0.1309], ["C", 0.3333, 0.0, 0.1309], ["C", 0.1667, 0.1667, 0.1309], ["C", 0.3333, 0.5, 0.1309], ["C", 0.5, 0.8333, 0.1309], ["C", 0.5, 0.3333, 0.1309], ["C", 0.6667, 0.6667, 0.1309], ["C", 0.8333, 0.0, 0.1309], ["C", 0.6667, 0.1667, 0.1309], ["C", 0.8333, 0.5, 0.1309], ["C", 0.0, 0.8333, 0.1309], ["C", 0.0, 0.3333, 0.1309], ["Si", 0.1667, 0.6667, 0.1746], ["Si", 0.3333, 0.0, 0.1746], ["Si", 0.1667, 0.1667, 0.1746], ["Si", 0.3333, 0.5, 0.1746], ["Si", 0.5, 0.8333, 0.1746], ["Si", 0.5, 0.3333, 0.1746], ["Si", 0.6667, 0.6667, 0.1746], ["Si", 0.8333, 0.0, 0.1746], ["Si", 0.6667, 0.1667, 0.1746], ["Si", 0.8333, 0.5, 0.1746], ["Si", 0.0, 0.8333, 0.1746], ["Si", 0.0, 0.3333, 0.1746], ["C", 1.0, 0.5, 0.189], ["C", 0.1667, 0.8333, 0.189], ["C", 0.0, 0.0, 0.189], ["C", 0.1667, 0.3333, 0.189], ["C", 0.3333, 0.6667, 0.189], ["C", 0.3333, 0.1667, 0.189], ["C", 0.5, 0.5, 0.189], ["C", 0.6667, 0.8333, 0.189], ["C", 0.5, 1.0, 0.189], ["C", 0.6667, 0.3333, 0.189], ["C", 0.8333, 0.6667, 0.189], ["C", 0.8333, 0.1667, 0.189], ["Si", 1.0, 0.5, 0.2327], ["Si", 0.1667, 0.8333, 0.2327], ["Si", 0.0, 0.0, 0.2327], ["Si", 0.1667, 0.3333, 0.2327], ["Si", 0.3333, 0.6667, 0.2327], ["Si", 0.3333, 0.1667, 0.2327], ["Si", 0.5, 0.5, 0.2327], ["Si", 0.6667, 0.8333, 0.2327], ["Si", 0.5, 1.0, 0.2327], ["Si", 0.6667, 0.3333, 0.2327], ["Si", 0.8333, 0.6667, 0.2327], ["Si", 0.8333, 0.1667, 0.2327], ["C", 0.1667, 0.6667, 0.2473], ["C", 0.3333, 0.0, 0.2473], ["C", 0.1667, 0.1667, 0.2473], ["C", 0.3333, 0.5, 0.2473], ["C", 0.5, 0.8333, 0.2473], ["C", 0.5, 0.3333, 0.2473], ["C", 0.6667, 0.6667, 0.2473], ["C", 0.8333, 0.0, 0.2473], ["C", 0.6667, 0.1667, 0.2473], ["C", 0.8333, 0.5, 0.2473], ["C", 0.0, 0.8333, 0.2473], ["C", 0.0, 0.3333, 0.2473], ["H", 0.1667, 0.6667, 0.272], ["H", 0.3333, 0.0, 0.272], ["H", 0.1667, 0.1667, 0.272], ["H", 0.3333, 0.5, 0.272], ["H", 0.5, 0.8333, 0.272], ["H", 0.5, 0.3333, 0.272], ["H", 0.6667, 0.6667, 0.272], ["H", 0.8333, 0.0, 0.272], ["H", 0.6667, 0.1667, 0.272], ["H", 0.8333, 0.5, 0.272], ["H", 0.0, 0.8333, 0.272], ["H", 0.0, 0.3333, 0.272], ["Zr", 0.5648, 0.1814, 0.7056], ["O", 0.4905, 0.1726, 0.8435], ["O", 0.857, 0.193, 0.6699], ["O", 0.1701, 0.8289, 0.6709], ["O", 0.0004, 0.0337, 0.9624], ["O", 0.2762, 0.6704, 0.7898], ["O", 0.6573, 0.8484, 0.6709], ["Zr", 0.1069, 0.5614, 0.7605], ["O", 0.8739, 0.9769, 0.8578], ["O", 0.0027, 0.5056, 0.6715], ["O", 0.3033, 0.5103, 0.9124], ["O", 0.3073, 0.8896, 0.8372], ["Zr", 0.2215, 0.4401, 0.8689], ["O", 0.5981, 0.9917, 0.8407], ["Ti", 0.5489, 0.0763, 0.8762], ["O", 0.0398, 0.3097, 0.8471], ["Ti", 0.6247, 0.1967, 0.81], ["O", 0.3152, 0.3591, 0.7268], ["O", 0.1727, 0.0538, 0.8469], ["O", 0.352, 0.3893, 0.8501], ["Ti", 0.1526, 0.5168, 0.9353], ["O", 0.0082, 0.5091, 0.9628], ["O", 0.1517, 0.6574, 0.9117], ["Zr", 0.5036, 0.6584, 0.9353], ["O", 0.411, 0.9127, 0.8955], ["O", 0.0123, 0.3481, 0.9149], ["Zr", 0.9773, 0.7003, 0.9247], ["O", 0.8543, 0.6806, 0.9613], ["O", 0.6575, 0.3178, 0.671], ["Zr", 0.7298, 0.7529, 0.8601], ["O", 0.481, 0.9885, 0.9626], ["Zr", 0.8505, 0.1256, 0.7555], ["O", 0.7448, 0.1437, 0.8886], ["Zr", 0.1628, 0.1333, 0.7039], ["O", 0.3314, 0.1684, 0.6728], ["O", 0.7521, 0.2101, 0.7244], ["Zr", 0.9671, 0.3429, 0.7024], ["O", 0.371, 0.2664, 0.7936], ["Ti", 0.0477, 0.9837, 0.8799], ["O", 0.5443, 0.1839, 0.9102], ["Zr", 0.7706, 0.5243, 0.7595], ["O", 0.6065, 0.3658, 0.7347], ["O", 0.9459, 0.573, 0.7897], ["O", 0.167, 0.8407, 0.9603], ["Ti", 0.6284, 0.7501, 0.7528], ["O", 0.3638, 0.148, 0.7318], ["O", 0.7032, 0.9223, 0.73], ["O", 0.3311, 0.1529, 0.9615], ["O", 0.1657, 0.9094, 0.9004], ["O", 0.9185, 0.5413, 0.7285], ["Ti", 0.4313, 0.3352, 0.7531], ["O", 0.8973, 0.7909, 0.8925], ["O", 0.0815, 0.1362, 0.9036], ["Zr", 0.2979, 0.9511, 0.7508], ["O", 0.874, 0.7621, 0.8191], ["O", 0.6662, 0.3882, 0.7987], ["O", 0.4564, 0.0579, 0.7885], ["O", 0.6856, 0.33, 0.9626], ["Zr", 0.7747, 0.3033, 0.9248], ["Ti", 0.3339, 0.5149, 0.6977], ["Zr", 0.8623, 0.5308, 0.8339], ["O", 0.6441, 0.8205, 0.9623], ["O", 0.4773, 0.6792, 0.7238], ["O", 0.3261, 0.6522, 0.9624], ["O", 0.5214, 0.0062, 0.6714], ["O", 0.7828, 0.3174, 0.842], ["O", 0.6045, 0.7195, 0.8955], ["Ti", 0.3058, 0.0566, 0.8208], ["O", 0.0989, 0.9378, 0.7269], ["Ti", 0.5413, 0.8615, 0.6996], ["Ti", 0.9601, 0.8694, 0.7854], ["O", 0.166, 0.9423, 0.7888], ["O", 0.1712, 0.3472, 0.6726], ["Zr", 0.8411, 0.1473, 0.8453], ["O", 0.7663, 0.1524, 0.7981], ["O", 0.6861, 0.5383, 0.8505], ["O", 0.9239, 0.0127, 0.783], ["O", 0.5067, 0.51, 0.9618], ["Ti", 0.0151, 0.1852, 0.9392], ["Zr", 0.02, 0.741, 0.7024], ["O", 0.847, 0.4982, 0.9089], ["O", 0.8454, 0.1785, 0.9598], ["Zr", 0.438, 0.7866, 0.8187], ["O", 0.471, 0.5015, 0.6724], ["O", 0.0057, 0.1744, 0.7221], ["O", 0.5824, 0.8237, 0.7835], ["O", 0.0235, 0.0128, 0.6711], ["O", 0.8546, 0.682, 0.6728], ["O", 0.3595, 0.6833, 0.6724], ["O", 0.4705, 0.9666, 0.7263], ["O", 0.5448, 0.6682, 0.8308], ["Zr", 0.5125, 0.4603, 0.82], ["Zr", 0.3521, 0.0148, 0.9336], ["O", 0.296, 0.6519, 0.8562], ["O", 0.1761, 0.7501, 0.7361], ["O", 0.156, 0.3357, 0.9628], ["O", 0.5544, 0.5335, 0.7717], ["O", 0.8177, 0.7362, 0.7549], ["Ti", 0.2219, 0.7712, 0.8721], ["O", 0.9779, 0.3458, 0.7594], ["O", 0.0377, 0.6626, 0.8582], ["O", 0.1737, 0.5041, 0.7197]]}, "structure_after_r2scan": {"lattice_angstrom": [[9.228, 5.328, 0.0], [-9.228, 5.328, 0.0], [0.0, 0.0, 43.276]], "sites_fractional": [["Si", 0.0009, 0.502, 0.6337], ["Si", 0.1693, 0.8337, 0.6327], ["Si", 0.0026, 0.0016, 0.6328], ["Si", 0.1665, 0.3357, 0.6329], ["Si", 0.3375, 0.6702, 0.6336], ["Si", 0.3324, 0.1669, 0.6343], ["Si", 0.4962, 0.4993, 0.6345], ["Si", 0.6674, 0.8364, 0.633], ["Si", 0.5046, 0.0012, 0.6325], ["Si", 0.665, 0.3305, 0.6338], ["Si", 0.8359, 0.6685, 0.6347], ["Si", 0.8371, 0.171, 0.6326], ["C", 0.1691, 0.6671, 0.6191], ["C", 0.3361, 0.0018, 0.6194], ["C", 0.1682, 0.1696, 0.6188], ["C", 0.3332, 0.5021, 0.6188], ["C", 0.5011, 0.8343, 0.6181], ["C", 0.4997, 0.3343, 0.6198], ["C", 0.6671, 0.667, 0.6208], ["C", 0.835, 0.0015, 0.6191], ["C", 0.6687, 0.1676, 0.6182], ["C", 0.8325, 0.5, 0.6199], ["C", 0.0016, 0.8339, 0.6188], ["C", 0.0024, 0.3372, 0.6183], ["Si", 0.1672, 0.6662, 0.5753], ["Si", 0.3338, 0.0005, 0.5754], ["Si", 0.1672, 0.1674, 0.5752], ["Si", 0.333, 0.5003, 0.5752], ["Si", 0.4998, 0.8333, 0.5748], ["Si", 0.4997, 0.3335, 0.5757], ["Si", 0.6667, 0.6664, 0.5759], ["Si", 0.8335, 0.0001, 0.5753], ["Si", 0.6669, 0.1668, 0.575], ["Si", 0.833, 0.4998, 0.5757], ["Si", 0.0, 0.8331, 0.5753], ["Si", 0.0006, 0.3343, 0.575], ["C", 0.1667, 0.5, 0.5606], ["C", 0.3333, 0.8333, 0.5606], ["C", 0.1667, 1.0, 0.5606], ["C", 0.3333, 0.3333, 0.5606], ["C", 0.5, 0.6667, 0.5606], ["C", 0.5, 0.1667, 0.5606], ["C", 0.6667, 0.5, 0.5606], ["C", 0.8333, 0.8333, 0.5606], ["C", 0.6667, 1.0, 0.5606], ["C", 0.8333, 0.3333, 0.5606], ["C", 0.0, 0.6667, 0.5606], ["C", 0.0, 0.1667, 0.5606], ["Si", 0.1667, 0.5, 0.5169], ["Si", 0.3333, 0.8333, 0.5169], ["Si", 0.1667, 1.0, 0.5169], ["Si", 0.3333, 0.3333, 0.5169], ["Si", 0.5, 0.6667, 0.5169], ["Si", 0.5, 0.1667, 0.5169], ["Si", 0.6667, 0.5, 0.5169], ["Si", 0.8333, 0.8333, 0.5169], ["Si", 0.6667, 1.0, 0.5169], ["Si", 0.8333, 0.3333, 0.5169], ["Si", 0.0, 0.6667, 0.5169], ["Si", 0.0, 0.1667, 0.5169], ["C", 0.1667, 0.6667, 0.5023], ["C", 0.3333, 0.0, 0.5023], ["C", 0.1667, 0.1667, 0.5023], ["C", 0.3333, 0.5, 0.5023], ["C", 0.5, 0.8333, 0.5023], ["C", 0.5, 0.3333, 0.5023], ["C", 0.6667, 0.6667, 0.5023], ["C", 0.8333, 0.0, 0.5023], ["C", 0.6667, 0.1667, 0.5023], ["C", 0.8333, 0.5, 0.5023], ["C", 0.0, 0.8333, 0.5023], ["C", 0.0, 0.3333, 0.5023], ["Si", 0.1667, 0.6667, 0.4587], ["Si", 0.3333, 0.0, 0.4587], ["Si", 0.1667, 0.1667, 0.4587], ["Si", 0.3333, 0.5, 0.4587], ["Si", 0.5, 0.8333, 0.4587], ["Si", 0.5, 0.3333, 0.4587], ["Si", 0.6667, 0.6667, 0.4587], ["Si", 0.8333, 0.0, 0.4587], ["Si", 0.6667, 0.1667, 0.4587], ["Si", 0.8333, 0.5, 0.4587], ["Si", 0.0, 0.8333, 0.4587], ["Si", 0.0, 0.3333, 0.4587], ["C", 1.0, 0.5, 0.4443], ["C", 0.1667, 0.8333, 0.4443], ["C", 0.0, 0.0, 0.4443], ["C", 0.1667, 0.3333, 0.4443], ["C", 0.3333, 0.6667, 0.4443], ["C", 0.3333, 0.1667, 0.4443], ["C", 0.5, 0.5, 0.4443], ["C", 0.6667, 0.8333, 0.4443], ["C", 0.5, 1.0, 0.4443], ["C", 0.6667, 0.3333, 0.4443], ["C", 0.8333, 0.6667, 0.4443], ["C", 0.8333, 0.1667, 0.4443], ["Si", 1.0, 0.5, 0.4005], ["Si", 0.1667, 0.8333, 0.4005], ["Si", 0.0, 0.0, 0.4005], ["Si", 0.1667, 0.3333, 0.4005], ["Si", 0.3333, 0.6667, 0.4005], ["Si", 0.3333, 0.1667, 0.4005], ["Si", 0.5, 0.5, 0.4005], ["Si", 0.6667, 0.8333, 0.4005], ["Si", 0.5, 1.0, 0.4005], ["Si", 0.6667, 0.3333, 0.4005], ["Si", 0.8333, 0.6667, 0.4005], ["Si", 0.8333, 0.1667, 0.4005], ["C", 0.1667, 0.6667, 0.3859], ["C", 0.3333, 0.0, 0.3859], ["C", 0.1667, 0.1667, 0.3859], ["C", 0.3333, 0.5, 0.3859], ["C", 0.5, 0.8333, 0.3859], ["C", 0.5, 0.3333, 0.3859], ["C", 0.6667, 0.6667, 0.3859], ["C", 0.8333, 0.0, 0.3859], ["C", 0.6667, 0.1667, 0.3859], ["C", 0.8333, 0.5, 0.3859], ["C", 0.0, 0.8333, 0.3859], ["C", 0.0, 0.3333, 0.3859], ["H", 0.1667, 0.6667, 0.3612], ["H", 0.3333, 0.0, 0.3612], ["H", 0.1667, 0.1667, 0.3612], ["H", 0.3333, 0.5, 0.3612], ["H", 0.5, 0.8333, 0.3612], ["H", 0.5, 0.3333, 0.3612], ["H", 0.6667, 0.6667, 0.3612], ["H", 0.8333, 0.0, 0.3612], ["H", 0.6667, 0.1667, 0.3612], ["H", 0.8333, 0.5, 0.3612], ["H", 0.0, 0.8333, 0.3612], ["H", 0.0, 0.3333, 0.3612], ["Si", 0.9983, 0.5002, 0.001], ["Si", 0.1653, 0.8322, 0.9996], ["Si", 0.9982, 0.0014, 0.9996], ["Si", 0.165, 0.3321, 0.0016], ["Si", 0.3305, 0.6637, 0.0008], ["Si", 0.3324, 0.1635, 0.9992], ["Si", 0.5009, 0.4974, 0.9998], ["Si", 0.6616, 0.829, 0.9993], ["Si", 0.4952, 0.995, 1.0], ["Si", 0.6672, 0.3305, 0.9994], ["Si", 0.8337, 0.6669, 0.9993], ["Si", 0.8306, 0.165, 0.9991], ["C", 0.1655, 0.666, 0.0147], ["C", 0.3311, 0.9979, 0.0148], ["C", 0.1665, 0.166, 0.0141], ["C", 0.333, 0.4978, 0.0145], ["C", 0.497, 0.8303, 0.0146], ["C", 0.4997, 0.3306, 0.0135], ["C", 0.6667, 0.6653, 0.0141], ["C", 0.8298, 0.998, 0.0134], ["C", 0.6646, 0.1627, 0.0138], ["C", 0.8318, 0.4995, 0.0143], ["C", 0.9995, 0.8347, 0.0136], ["C", 0.9972, 0.3317, 0.0145], ["Si", 0.1667, 0.667, 0.0583], ["Si", 0.3328, 0.9995, 0.0581], ["Si", 0.1669, 0.1663, 0.0581], ["Si", 0.3334, 0.4995, 0.0583], ["Si", 0.4993, 0.8327, 0.0581], ["Si", 0.5, 0.3327, 0.0577], ["Si", 0.6669, 0.6664, 0.0578], ["Si", 0.8323, 0.9994, 0.0577], ["Si", 0.6664, 0.1657, 0.0578], ["Si", 0.8328, 0.5, 0.058], ["Si", 1.0, 0.8339, 0.0577], ["Si", 0.999, 0.3328, 0.0583], ["C", 0.1667, 0.5, 0.0726], ["C", 0.3333, 0.8333, 0.0726], ["C", 0.1667, 1.0, 0.0726], ["C", 0.3333, 0.3333, 0.0726], ["C", 0.5, 0.6667, 0.0726], ["C", 0.5, 0.1667, 0.0726], ["C", 0.6667, 0.5, 0.0726], ["C", 0.8333, 0.8333, 0.0726], ["C", 0.6667, 1.0, 0.0726], ["C", 0.8333, 0.3333, 0.0726], ["C", 0.0, 0.6667, 0.0726], ["C", 0.0, 0.1667, 0.0726], ["Si", 0.1667, 0.5, 0.1164], ["Si", 0.3333, 0.8333, 0.1164], ["Si", 0.1667, 1.0, 0.1164], ["Si", 0.3333, 0.3333, 0.1164], ["Si", 0.5, 0.6667, 0.1164], ["Si", 0.5, 0.1667, 0.1164], ["Si", 0.6667, 0.5, 0.1164], ["Si", 0.8333, 0.8333, 0.1164], ["Si", 0.6667, 1.0, 0.1164], ["Si", 0.8333, 0.3333, 0.1164], ["Si", 0.0, 0.6667, 0.1164], ["Si", 0.0, 0.1667, 0.1164], ["C", 0.1667, 0.6667, 0.1309], ["C", 0.3333, 0.0, 0.1309], ["C", 0.1667, 0.1667, 0.1309], ["C", 0.3333, 0.5, 0.1309], ["C", 0.5, 0.8333, 0.1309], ["C", 0.5, 0.3333, 0.1309], ["C", 0.6667, 0.6667, 0.1309], ["C", 0.8333, 0.0, 0.1309], ["C", 0.6667, 0.1667, 0.1309], ["C", 0.8333, 0.5, 0.1309], ["C", 0.0, 0.8333, 0.1309], ["C", 0.0, 0.3333, 0.1309], ["Si", 0.1667, 0.6667, 0.1746], ["Si", 0.3333, 0.0, 0.1746], ["Si", 0.1667, 0.1667, 0.1746], ["Si", 0.3333, 0.5, 0.1746], ["Si", 0.5, 0.8333, 0.1746], ["Si", 0.5, 0.3333, 0.1746], ["Si", 0.6667, 0.6667, 0.1746], ["Si", 0.8333, 0.0, 0.1746], ["Si", 0.6667, 0.1667, 0.1746], ["Si", 0.8333, 0.5, 0.1746], ["Si", 0.0, 0.8333, 0.1746], ["Si", 0.0, 0.3333, 0.1746], ["C", 1.0, 0.5, 0.189], ["C", 0.1667, 0.8333, 0.189], ["C", 0.0, 0.0, 0.189], ["C", 0.1667, 0.3333, 0.189], ["C", 0.3333, 0.6667, 0.189], ["C", 0.3333, 0.1667, 0.189], ["C", 0.5, 0.5, 0.189], ["C", 0.6667, 0.8333, 0.189], ["C", 0.5, 1.0, 0.189], ["C", 0.6667, 0.3333, 0.189], ["C", 0.8333, 0.6667, 0.189], ["C", 0.8333, 0.1667, 0.189], ["Si", 1.0, 0.5, 0.2327], ["Si", 0.1667, 0.8333, 0.2327], ["Si", 0.0, 0.0, 0.2327], ["Si", 0.1667, 0.3333, 0.2327], ["Si", 0.3333, 0.6667, 0.2327], ["Si", 0.3333, 0.1667, 0.2327], ["Si", 0.5, 0.5, 0.2327], ["Si", 0.6667, 0.8333, 0.2327], ["Si", 0.5, 1.0, 0.2327], ["Si", 0.6667, 0.3333, 0.2327], ["Si", 0.8333, 0.6667, 0.2327], ["Si", 0.8333, 0.1667, 0.2327], ["C", 0.1667, 0.6667, 0.2473], ["C", 0.3333, 0.0, 0.2473], ["C", 0.1667, 0.1667, 0.2473], ["C", 0.3333, 0.5, 0.2473], ["C", 0.5, 0.8333, 0.2473], ["C", 0.5, 0.3333, 0.2473], ["C", 0.6667, 0.6667, 0.2473], ["C", 0.8333, 0.0, 0.2473], ["C", 0.6667, 0.1667, 0.2473], ["C", 0.8333, 0.5, 0.2473], ["C", 0.0, 0.8333, 0.2473], ["C", 0.0, 0.3333, 0.2473], ["H", 0.1667, 0.6667, 0.272], ["H", 0.3333, 0.0, 0.272], ["H", 0.1667, 0.1667, 0.272], ["H", 0.3333, 0.5, 0.272], ["H", 0.5, 0.8333, 0.272], ["H", 0.5, 0.3333, 0.272], ["H", 0.6667, 0.6667, 0.272], ["H", 0.8333, 0.0, 0.272], ["H", 0.6667, 0.1667, 0.272], ["H", 0.8333, 0.5, 0.272], ["H", 0.0, 0.8333, 0.272], ["H", 0.0, 0.3333, 0.272], ["Zr", 0.5562, 0.1645, 0.7049], ["O", 0.466, 0.1356, 0.8431], ["O", 0.8515, 0.1917, 0.6696], ["O", 0.1681, 0.8206, 0.6704], ["O", 0.9988, 0.0295, 0.9616], ["O", 0.2689, 0.6226, 0.7911], ["O", 0.653, 0.842, 0.6708], ["Zr", 0.0988, 0.5337, 0.7624], ["O", 0.8592, 0.9506, 0.8585], ["O", 0.0022, 0.5076, 0.6721], ["O", 0.2959, 0.4972, 0.913], ["O", 0.2888, 0.8416, 0.8345], ["Zr", 0.193, 0.3736, 0.8735], ["O", 0.5824, 0.9656, 0.8408], ["Ti", 0.5375, 0.057, 0.8763], ["O", 0.0207, 0.2832, 0.8467], ["Ti", 0.606, 0.1638, 0.8096], ["O", 0.3072, 0.3432, 0.7252], ["O", 0.1519, 0.0055, 0.8482], ["O", 0.3362, 0.3518, 0.8512], ["Ti", 0.1509, 0.5094, 0.9357], ["O", 0.0077, 0.5077, 0.9628], ["O", 0.1476, 0.6519, 0.9122], ["Zr", 0.4991, 0.6493, 0.9356], ["O", 0.3844, 0.8979, 0.8934], ["O", 0.0084, 0.3409, 0.9145], ["Zr", 0.9731, 0.6898, 0.9264], ["O", 0.8485, 0.6749, 0.9616], ["O", 0.6502, 0.3074, 0.6713], ["Zr", 0.7212, 0.7245, 0.8605], ["O", 0.4787, 0.9843, 0.9624], ["Zr", 0.8406, 0.1023, 0.7545], ["O", 0.7332, 0.1177, 0.8895], ["Zr", 0.1537, 0.1123, 0.7033], ["O", 0.3228, 0.1595, 0.6722], ["O", 0.7395, 0.186, 0.7244], ["Zr", 0.9575, 0.3311, 0.7032], ["O", 0.359, 0.2522, 0.7915], ["Ti", 0.0382, 0.967, 0.882], ["O", 0.5375, 0.1696, 0.9095], ["Zr", 0.7621, 0.4996, 0.7597], ["O", 0.5994, 0.3461, 0.7346], ["O", 0.9318, 0.5413, 0.7906], ["O", 0.1659, 0.8311, 0.9615], ["Ti", 0.6202, 0.7299, 0.7519], ["O", 0.3565, 0.1321, 0.7312], ["O", 0.6931, 0.9004, 0.7302], ["O", 0.3276, 0.1484, 0.9614], ["O", 0.1439, 0.9153, 0.9078], ["O", 0.9047, 0.5054, 0.7283], ["Ti", 0.4234, 0.3195, 0.7524], ["O", 0.8907, 0.7675, 0.8917], ["O", 0.0822, 0.1482, 0.9003], ["Zr", 0.2818, 0.9305, 0.7492], ["O", 0.858, 0.7342, 0.8191], ["O", 0.6521, 0.3572, 0.7988], ["O", 0.4353, 0.0307, 0.7882], ["O", 0.6809, 0.3235, 0.9623], ["Zr", 0.763, 0.2883, 0.9248], ["Ti", 0.3247, 0.495, 0.6975], ["Zr", 0.8444, 0.4932, 0.8347], ["O", 0.6409, 0.8137, 0.9619], ["O", 0.4688, 0.6598, 0.7235], ["O", 0.323, 0.6466, 0.9623], ["O", 0.5159, 0.9969, 0.6708], ["O", 0.7547, 0.2793, 0.8433], ["O", 0.5965, 0.7025, 0.8954], ["Ti", 0.285, 0.0032, 0.8217], ["O", 0.0967, 0.9152, 0.7238], ["Ti", 0.5251, 0.8398, 0.6983], ["Ti", 0.943, 0.8415, 0.7858], ["O", 0.1487, 0.9163, 0.7881], ["O", 0.1657, 0.3448, 0.6718], ["Zr", 0.8224, 0.116, 0.8457], ["O", 0.7501, 0.1256, 0.7977], ["O", 0.6731, 0.5075, 0.8507], ["O", 0.9081, 0.9857, 0.7829], ["O", 0.5026, 0.5022, 0.9619], ["Ti", 0.0104, 0.1796, 0.939], ["Zr", 0.0157, 0.704, 0.6999], ["O", 0.8422, 0.4847, 0.9096], ["O", 0.843, 0.1738, 0.9597], ["Zr", 0.4298, 0.7482, 0.8186], ["O", 0.4659, 0.4934, 0.672], ["O", 0.9965, 0.1573, 0.7214], ["O", 0.5711, 0.7988, 0.7835], ["O", 0.0158, 0.0091, 0.6702], ["O", 0.8536, 0.6745, 0.6726], ["O", 0.3567, 0.6779, 0.6726], ["O", 0.4537, 0.9427, 0.725], ["O", 0.5332, 0.636, 0.8312], ["Zr", 0.4954, 0.4273, 0.8202], ["Zr", 0.342, 0.005, 0.9344], ["O", 0.2789, 0.6035, 0.8576], ["O", 0.159, 0.7228, 0.739], ["O", 0.1502, 0.3301, 0.9627], ["O", 0.5492, 0.5128, 0.7714], ["O", 0.8103, 0.7128, 0.7544], ["Ti", 0.2111, 0.718, 0.8704], ["O", 0.9672, 0.3202, 0.7599], ["O", 0.0264, 0.625, 0.857], ["O", 0.1645, 0.4878, 0.7202]]}, "definitions": "The barrier for holes is the channel's valence edge less the insulator's, and that for electrons is the insulator's conduction edge less the channel's. By our own rule, the glass's valence edge passes over one filled level for every 20 anions, which in oxides usually puts it 0.2 to 0.7 eV under the highest, and with nitrogen can put it further. Its conduction edge passes over up to as many empty levels that are spread over fewer than ten atoms.", "run_times": ["r²SCAN and HSE06 on the channel's crystal (8 atoms): 8 s on 16 vCPUs (Intel Xeon).", "melt, quench and vibrations of the glass with PET-MAD, 6 runs (105 atoms): 2,204 to 2,506 s each on 4 vCPUs (AMD EPYC).", "r²SCAN relaxation of the glass in the DFT code, 6 runs (105 atoms): 229 to 558 s each on 16 vCPUs (AMD EPYC).", "levels of the glass in the DFT code, once with HSE06 and twice with dielectric-dependent PBE0, 6 runs (105 atoms): 241 to 384 s each on 16 vCPUs (AMD EPYC).", "melt and quench of the insulator on the channel with PET-MAD, 10 runs (270 atoms): 1,006 to 1,803 s each on 16 vCPUs (AMD EPYC, Intel Xeon).", "r²SCAN relaxation of the stack in the DFT code, 10 runs (366 atoms): 230 to 460 s each on 16 vCPUs (AMD EPYC, Intel Xeon)."]}